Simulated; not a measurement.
{"formula": "Cs3Al2H9", "space_group": "P6_3/mmc", "property": "electric field gradients and quadrupole couplings", "method": {"name": "r²SCAN", "program": "dft", "known_error": "In our tests on 74 crystals, 83 quadrupole couplings of various elements lay typically 10% from the measured ones, and within 25% four times in five, though small ones can be far off."}, "notes": ["The gradients are for atoms at rest. Vzz is the tensor's principal value of largest size. A coupling is the size of eQVzz/h, for the isotope's tabulated quadrupole moment Q (Stone, IAEA, INDC(NDS)-0833, 2021). A site's number counts its element's sites in the structure's order.", "Our tests had no ²H.", "The remaining notes are on the crystal's structure and ground state.", "The gap in r²SCAN is typically 20 to 30% too narrow, by our tests."], "values": {"sites": {"Cs1": {"Vzz_1e21_V_per_m2": -2.89, "asymmetry": 0.0, "isotope": "133Cs", "quadrupole_coupling_size_MHz": 0.24, "highest_NQR_line_MHz": 0.051}, "Cs2": {"Vzz_1e21_V_per_m2": 4.1, "asymmetry": 0.0, "isotope": "133Cs", "quadrupole_coupling_size_MHz": 0.34, "highest_NQR_line_MHz": 0.073}, "Al": {"Vzz_1e21_V_per_m2": 1.12, "asymmetry": 0.0, "Vzz_axis": "along c", "isotope": "27Al", "quadrupole_coupling_size_MHz": 3.96, "highest_NQR_line_MHz": 1.19}, "H1": {"Vzz_1e21_V_per_m2": -0.39, "asymmetry": 0.16, "isotope": "2H", "quadrupole_coupling_size_MHz": 0.027, "highest_NQR_line_MHz": 0.021}, "H2": {"Vzz_1e21_V_per_m2": 0.69, "asymmetry": 0.04, "isotope": "2H", "quadrupole_coupling_size_MHz": 0.048, "highest_NQR_line_MHz": 0.036}}}, "structure": {"cell": {"a": 6.261, "c": 14.815}, "sites": [["Cs", "2b", 0, 0, 0.25], ["Cs", "4f", "1/3", "2/3", 0.0822], ["Al", "4f", "1/3", "2/3", 0.6626], ["H", "6h", 0.5444, 0.0888, 0.25], ["H", "12k", 0.1981, 0.3962, 0.6069]], "relaxed_in": "r²SCAN", "starting_structure": "a calculated one from the Alexandria database"}, "ground_state": {"method": "r²SCAN", "program": "dft", "energy_above_hull_meV_per_atom": 0, "magnetic_order": "none"}, "notes_on_the_results": {"notes": ["By Löwdin's projections, Al's p orbital along the axis of Vzz holds 0.59 electrons, and the two across it 0.67 each on average. These counts move charge from anions to cations, so they compare only between sites with like neighbours, and to about 0.03 electron. In our tests an imbalance of under 0.2 electron followed the gradient poorly."]}, "run_times": {"this_property": ["r²SCAN single point with electric field gradients (28 atoms, 108 k-points): 15 s on 4 vCPUs (Intel Xeon).", "r²SCAN single point (28 atoms, 108 k-points): 16 s on 4 vCPUs (Intel Xeon).", "Together these used 2.1 vCPU-minutes."]}}